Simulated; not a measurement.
{"formula": "SrIr4Ga2Ge4", "space_group": "I-42m", "property": "elastic stiffness", "method": {"name": "r²SCAN, from the stresses under strains of about 1% with the atoms relaxed, at 0 K", "program": "dft", "known_error": "In our tests of r²SCAN on semiconductors and insulators without moments, the bulk modulus was typically 6% from the measured one (167 crystals), and the shear modulus 4%, mostly too high (57). The strained cells have tetrahedra with Blöchl's correction."}, "notes": ["The constants are the independent ones, in Voigt's notation, with x along a and y in the plane of a and b.", "The first three moduli are a polycrystal's, as Hill's means of Reuss's and Voigt's bounds, and they give the sound speeds and the Debye temperature. The hydrostatic bulk modulus is a single crystal's, in the limit of zero pressure. The minimum conductivity is Cahill's estimate of what vibrations alone would carry in the same solid fully disordered, at high temperature, and isn't the crystal's.", "An elastically stable crystal can still have unstable vibrations.", "The values leave out spin–orbit coupling.", "The remaining notes are on the crystal's structure and ground state.", "In an intermetallic compound, boride, carbide or silicide of a transition metal, the gap in r²SCAN can be too wide as well as too narrow.", "With spin–orbit coupling a gap in r²SCAN is usually too narrow, so it needn't be nearer the real one than the gap without."], "structure": {"cell": {"a": 6.685, "c": 8.933}, "sites": [["Sr", "2a", 0, 0, 0], ["Ir", "8i", 0.1668, 0.1668, 0.4066], ["Ga", "4c", 0, 0.5, 0], ["Ge", "8i", 0.1823, 0.1823, 0.6947]], "relaxed_in": "r²SCAN", "starting_structure": "a calculated one, made by putting other elements into a structure from the Materials Project or the Crystallography Open Database and relaxing it with the learned potential PET-OMat"}, "values": {"bulk_modulus_GPa": 152, "shear_modulus_GPa": 88.0, "young_modulus_GPa": 221, "poisson_ratio": 0.26, "elastically_stable": true, "elastic_constants_GPa": {"C11": 263, "C12": 64.2, "C13": 107, "C33": 295, "C44": 106, "C66": 58.8}, "density_g_per_cm3": 10.7, "hydrostatic_bulk_modulus_GPa": 150, "bulk_modulus_bounds_GPa": [150, 153], "shear_modulus_bounds_GPa": [85.7, 90.4], "universal_anisotropy_index": 0.29, "bulk_over_shear_modulus": 1.72, "young_moduli_along_x_y_z_GPa": [222, 222, 225], "linear_compressibilities_along_x_y_z_per_TPa": [2.55, 2.55, 1.55], "longitudinal_sound_speed_km_per_s": 5.01, "transverse_sound_speed_km_per_s": 2.87, "mean_sound_speed_km_per_s": 3.19, "debye_temperature_K": 361, "minimum_lattice_thermal_conductivity_W_per_m_K": 0.87}, "ground_state": {"method": "r²SCAN", "program": "dft", "energy_above_hull_meV_per_atom": 0, "magnetic_order": "none"}, "run_times": {"this_property": ["r²SCAN relaxation in a fixed cell for the elastic constants, 4 runs (11 atoms, 11×11×11 k-mesh): from 52 s to 68 s (both of those: 5 steps) on 16 vCPUs (AMD EPYC), summing to 4.0 min."]}}